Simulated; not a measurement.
{"material": "Cu3Al", "structure_type": "space group Fm-3m", "space_group": "Fm-3m (225)", "method": "Plane-wave PAW DFT, on a perfect, fully ordered crystal. r²SCAN, PBEsol and RPBE each relaxed it at 0 K within its space group, and searched its primitive cell for a lower electronic or magnetic state. Each keeps its own lattice. The main method is r²SCAN, whose lattice and moments any further method takes, with no such search. Spin–orbit coupling is left out unless it's named. Each film or square line is a flawless single crystal at 295 K, with the bulk's bands, and with walls that are assumed to scatter every electron diffusely. Grain boundaries, liners, surface states and confinement are left out, so the narrowest widths only show that model's limit. It's solved in the relaxation-time approximation, in which each state takes the transport time of the nearest patch of the Fermi surface in the bulk's full Boltzmann solution for scattering by phonons. A mean is over 192 evenly spread orientations, as for long grains in series.", "lab_check": "This model passed its lab check on elemental metals' films. With diffuse faces the main method differed from 16 measured rises in resistivity of thin single-crystal films, of 6 elemental metals and nearly all from one laboratory, by 39% on average (12 too low), where our limit for passing is 50%, and gave about half of the one magnet's. It differed from 12 less certain values by a factor of 1.5 on average. An earlier study of this model missed a stricter limit on more films. Lines are unchecked. No compound has a firm check.", "conventional_cell_by_method": {"r²SCAN": {"a_A": 5.7813}, "PBEsol": {"a_A": 5.7674}, "RPBE": {"a_A": 5.9156}}, "primitive_cell_in_r²SCAN": {"vectors_A": [[0.0, 2.8906, 2.8906], [2.8906, 0.0, 2.8906], [2.8906, 2.8906, 0.0]], "fractional_sites": [["Cu", 0.0, 0.0, 0.0], ["Cu", 0.25, 0.25, 0.25], ["Cu", 0.75, 0.75, 0.75], ["Al", 0.5, 0.5, 0.5]]}, "doubts": ["Some of these results are doubtful; see the notes after them."], "largest_difference_from_a_fuller_solution_on_the_Cartesian_axes_at_5_to_20_nm_percent": {"r²SCAN": 0.4}, "widths_nm": [2, 3, 4, 5, 7, 10, 15, 20, 30, 50], "mean_resistivity_uohm_cm": {"r²SCAN": {"bulk": 4.28, "film": [18.9, 14.6, 12.3, 10.8, 9.09, 7.7, 6.57, 5.98, 5.38, 4.91], "line": [38.9, 27.5, 21.8, 18.3, 14.3, 11.3, 8.87, 7.67, 6.48, 5.54]}}, "least_and_most_of_the_orientations_tried_in_r²SCAN_uohm_cm": {"film": {"5 nm": [8.54, 12.2], "10 nm": [6.74, 8.31], "20 nm": [5.62, 6.21]}, "line": {"5 nm": [15.4, 20.4], "10 nm": [10.1, 12.2], "20 nm": [7.22, 8.02]}}, "by_top_face_in_r²SCAN_uohm_cm": {"(001), with the current along [110]": {"film": {"5 nm": 10.8, "10 nm": 7.73, "20 nm": 6.02}, "line": {"5 nm": 20.2, "10 nm": 12.0, "20 nm": 7.93}}, "(001), with the current at right angles to [110]": {"film": {"5 nm": 10.8, "10 nm": 7.73, "20 nm": 6.02}, "line": {"5 nm": 20.2, "10 nm": 12.0, "20 nm": 7.92}}, "(110), with the current along [1-10]": {"film": {"5 nm": 9.76, "10 nm": 7.33, "20 nm": 5.85}, "line": {"5 nm": 20.2, "10 nm": 12.0, "20 nm": 7.92}}, "(110), with the current at right angles to [1-10]": {"film": {"5 nm": 8.54, "10 nm": 6.74, "20 nm": 5.62}, "line": {"5 nm": 15.6, "10 nm": 10.1, "20 nm": 7.22}}, "(111), with the current along [10-1]": {"film": {"5 nm": 12.2, "10 nm": 8.3, "20 nm": 6.2}, "line": {"5 nm": 20.4, "10 nm": 12.2, "20 nm": 8.02}}, "(111), with the current at right angles to [10-1]": {"film": {"5 nm": 12.2, "10 nm": 8.3, "20 nm": 6.2}, "line": {"5 nm": 17.8, "10 nm": 11.0, "20 nm": 7.57}}}, "no_result": {"PBEsol": "Its harmonic phonons have imaginary modes, of up to 3.7i meV, beside which the resistivity has no converged value. With any such modes left out, the bulk's mean came to 5.01 µΩ cm at 295 K, which may be far off.", "RPBE": "Its harmonic phonons have imaginary modes, of up to 3.6i meV, beside which the resistivity has no converged value. With any such modes left out, the bulk's mean came to 5.67 µΩ cm at 295 K, which may be far off."}, "mean_resistivity_of_a_10_nm_line": {"over_copper's_in_the_same_functional": {"r²SCAN": 1.39}}, "mean_resistivity_of_a_5_nm_line": {"over_copper's_in_the_same_functional": {"r²SCAN": 1.26}}, "notes_on_the_results": {"doubts": ["In r²SCAN the program warned that its phonons hadn't converged with their meshes.", "Its lattice has imaginary harmonic phonons at 295 K in PBEsol and RPBE, of up to 3.7i meV. Whether the real crystal keeps this structure wasn't calculated."]}, "run_times": ["r²SCAN relaxation of the crystal, with a search for lower electronic states, in the DFT code (4 atoms): 15 s on 32 vCPUs (AMD EPYC).", "PBEsol relaxation of the crystal, with a search for lower electronic states, in the DFT code (4 atoms): 11 s on 32 vCPUs (AMD EPYC).", "RPBE relaxation of the crystal, with a search for lower electronic states, in the DFT code (4 atoms): 17 s on 32 vCPUs (Intel Xeon).", "r²SCAN phonons and phonon-limited resistivity, in the DFT code (4 atoms): 362 s on 32 vCPUs (AMD EPYC 9755).", "PBEsol phonons and phonon-limited resistivity, in the DFT code (4 atoms): 239 s on 32 vCPUs (AMD EPYC 9755).", "RPBE phonons and phonon-limited resistivity, in the DFT code (4 atoms): 197 s on 32 vCPUs (Intel Xeon)."]}